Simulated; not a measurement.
{"formula": "Sc3GeN", "space_group": "P4/mbm", "property": "magnetic moments under pressure", "method": {"name": "r²SCAN, from cells of slightly less and more volume with the shape and atoms relaxed, at 0 K", "program": "dft", "known_error": "In our tests of r²SCAN on three strongly magnetic metals, the net moment's fall with pressure was within 12% of the measured one in two of them, but three times too small in YFe₂, and in 29 crystals whose d ln m/d ln V was 1 or more, another meta-GGA found no magnetic order in half, and typically differed by a factor of two in the rest."}, "caution": "The crystal's structure or ground state is in some doubt; see the notes after the results.", "structure": {"cell": {"a": 6.095, "c": 4.446}, "sites": [["Sc", "2a", 0, 0, 0], ["Sc", "4h", 0.2026, 0.7026, 0.5], ["Ge", "2d", 0, 0.5, 0], ["N", "2b", 0, 0, 0.5]], "relaxed_in": "r²SCAN", "starting_structure": "a calculated one, made by putting other elements into a structure from the Materials Project or the Crystallography Open Database and relaxing it with the learned potential PET-OMat"}, "values": {"log_moment_slope_with_log_volume": 2.52, "hydrostatic_bulk_modulus_GPa": 120}, "ground_state": {"method": "r²SCAN", "program": "dft", "energy_above_hull_meV_per_atom": 72, "magnetic_order": "ferromagnetic"}, "notes_on_the_results": {"notes": ["With 2% less and more volume (steps of 0.02 in ln V), and the shape and atoms relaxed, in the same magnetic order, the pressure changes by +2.50 and −2.30 GPa, which is a bulk modulus of 120 GPa. Each 1% of volume changes a by 0.32% and c by 0.37%.", "The integral of the spin density's size, which is 0.19 μB per atom, changes by −4.89% when squeezed and by +5.18% when stretched, so d ln m/d ln V is 2.52. The net moment changes by −0.039 and +0.042 μB per formula unit.", "The remaining notes are on the crystal's structure and ground state.", "DFT often gives a metal weak moments that the real one lacks, so this one's may not be real."]}, "run_times": {"this_property": ["r²SCAN relaxation in a fixed cell, 5 runs (10 atoms, 504 k-points, spin-polarised): from 17 s (1 step) to 32 s (3 steps) on 16 vCPUs (AMD EPYC), summing to 2.0 min."]}}